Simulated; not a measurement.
{"formula": "BaHgS2", "space_group": "Pmc2_1", "property": "an insulator's optical gap, which is its quasiparticle gap less the exciton's binding", "method": {"name": "G₀W₀ with the Wannier–Mott model, starting from the crystal as relaxed in r²SCAN+rVV10", "program": "dft", "as_run": ["Optical gap by G₀W₀, with the Wannier–Mott model in place of the Bethe–Salpeter equation, in the DFT code, from r²SCAN's states on its structure from r²SCAN+rVV10. Spin–orbit coupling, phonons and the ions' screening are left out."], "by_quantity": ["optical gap: G₀W₀ and the Wannier–Mott model, for the lowest exciton, which may be dark or indirect; with the binding by the Wannier–Mott model"], "in_general": "The lowest singlet exciton's binding energy is taken off G₀W₀'s gap from r²SCAN, which copper can make 1 eV too low. Spin–orbit coupling, phonons and the ions' screening are left out. The result missed 45 measured optical gaps above 3 eV by 0.4 eV on average, against HSE06's 0.8. It was 0.3 eV too high in d⁰ and f⁰ oxides under 5 eV, probably partly because our basis is incomplete, and averaged 0.3 too low above 5 eV. The DFT code calculates the quasiparticle levels and solves the equation. Our own scripts extrapolate both in k-points and basis, subtract the binding from the gap, and solve the Wannier–Mott model for an exciton that is too wide.", "caveats": ["No parameter was fitted to measurement, but r²SCAN is G₀W₀'s usual start here because it came nearest to measured gaps in tests, which may have included this crystal."]}, "notes": ["Optical gap by G₀W₀, with the Wannier–Mott model in place of the Bethe–Salpeter equation, in the DFT code, from r²SCAN's states on its structure from r²SCAN+rVV10. Spin–orbit coupling, phonons and the ions' screening are left out."], "caution": "Some of these results are doubtful; see the notes after them.", "values": {"optical_gap_by_G₀W₀_and_the_Wannier–Mott_model_in_eV": "2.11 (with the binding by the Wannier–Mott model)", "energy_of_the_lowest_direct_exciton_by_G₀W₀_and_the_Wannier–Mott_model_in_eV": 2.17, "excess_of_the_least_direct_gap_over_the_band_gap_by_G₀W₀_before_the_exciton_in_eV": 0.06, "binding_energy_of_the_exciton_that_the_optical_gap_counts_in_eV": "0.12 (by the Wannier–Mott model)", "band_gap_by_G₀W₀_before_the_exciton_in_eV": 2.23, "is_found_to_have_a_dark_or_weak_lowest_exciton_with_no_bright_line_within_0.4_eV_(counted_as_no_if_its_brightness_isn't_calculated)": false}, "structure": {"cell": {"a": 4.218, "b": 14.363, "c": 7.337}, "sites": [["Ba", "2a", 0, 0.1015, 0], ["Ba", "2a", 0, 0.3911, 0.3221], ["Hg", "2b", 0.5, 0.142, 0.5035], ["Hg", "2b", 0.5, 0.3523, 0.8395], ["S", "2a", 0, 0.2234, 0.6155], ["S", "2b", 0.5, 0.0159, 0.2745], ["S", "2b", 0.5, 0.262, 0.1067], ["S", "2b", 0.5, 0.4688, 0.6142]], "relaxed_in": "r²SCAN+rVV10", "starting_structure": "a measured one from the Crystallography Open Database"}, "notes_on_the_results": {"notes": ["Band gap by G₀W₀: 2.23 eV, indirect, from a point near k = (0.1, 0, 0) to the zone-boundary point k = (0, 0.5, 0). At their nearest, the two edges' k-points lie 0.26 Å⁻¹ apart. The least direct gap is 2.29 eV, at the zone-boundary point k = (0, 0.5, 0). Here k is in the reciprocal axes of the conventional cell.", "The exciton is too wide for the equation's k-meshes, so its binding there isn't settled. The Wannier–Mott model stands in, with r²SCAN's masses and an electronic permittivity of 6.13 by perturbation theory. It gives a binding energy of 0.12 eV. The model is solved variationally, with a hydrogen-like orbit that has its own radius along each axis, since a mean over directions would bind this exciton too weakly. The exciton's brightness isn't calculated.", "Optical gap: 2.11 eV, with a numerical error of about 0.10 eV. The binding energy is taken off the band gap, which lies a little under the least direct one.", "Spin–orbit coupling changes r²SCAN's gap by under 0.02 eV, which isn't included."], "on_the_method": {"caveats": ["The exciton is too wide for the equation's k-meshes, so its binding there isn't settled. The Wannier–Mott model stands in, with r²SCAN's masses and an electronic permittivity of 6.13 by perturbation theory. It gives a binding energy of 0.12 eV."], "uncertainty_of_the_calculation": {"optical gap": "0.1 eV"}}}, "run_times": {"this_calculation": ["G₀W₀@r²SCAN quasiparticle energies with their ground state, 2 runs (16 atoms): 51 s (2 k-points, 2,223 bands, 165 eV screening cutoff) and 68 s (18 k-points, 1,093 bands, 100 eV screening cutoff) on 16 vCPUs (AMD EPYC).", "G₀W₀@r²SCAN quasiparticle energies with their ground state, 2 runs (16 atoms): 81 s (2 k-points, 4,316 bands, 260 eV screening cutoff) and 2.8 min (30 k-points, 1,093 bands, 100 eV screening cutoff) on 60 vCPUs (AMD EPYC).", "G₀W₀@r²SCAN quasiparticle energies with their ground state, 2 runs (16 atoms, 2 k-points): 22 s (1,093 bands, 100 eV screening cutoff) and 35 s (1,170 bands, 105 eV screening cutoff) on 4 vCPUs (AMD EPYC).", "r²SCAN+rVV10 single point with band energies (16 atoms, 24 k-points, bands at 15 k-points): 23 s on 4 vCPUs (AMD EPYC).", "r²SCAN single point, 2 runs (16 atoms): 15 s (24 k-points) and 32 s (84 k-points) on 4 vCPUs (AMD EPYC).", "r²SCAN single point with band energies, 2 runs (16 atoms): 10 s (24 k-points, bands at 44 k-points) and 22 s (84 k-points, bands at 53 k-points) on 16 vCPUs.", "r²SCAN single point with band energies, 5 runs (16 atoms): from 18 s (24 k-points, bands at 8 k-points) to 37 s (84 k-points, bands at 1 k-point) on 4 vCPUs (AMD EPYC), summing to 2.0 min.", "r²SCAN DFPT permittivity and Born charges with their ground state (16 atoms, 60 k-points, 384-point k-mesh for the field's response in a reduced basis): 4.1 min on 16 vCPUs (AMD EPYC).", "BSE@r²SCAN singlet and triplet excitons with their ground state and RPA screening, 3 runs (16 atoms, 14 valence and 3 conduction bands, 357 empty bands in the screening, 50 eV screening cutoff): from 2.3 min (30 k-points) to 5.8 min (48 k-points) on 16 vCPUs (AMD EPYC), summing to 11 min.", "r²SCAN+SOC single point with band energies (16 atoms, 24 k-points, with a search for the band edges over many further k-points): 35 s on 16 vCPUs (AMD EPYC).", "Together these used 9.2 vCPU-hours."]}}